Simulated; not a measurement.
{"material": "amorphous SiO₂/largely crystalline HfO₂ with an oxide layer of 50% Sm and 50% Te", "family": "dipole layers between amorphous silica and largely crystalline hafnia", "design": {"dopant": "Sm", "codopant": "Te", "share": 50}, "added_cations_1e14_per_cm2": {"Sm": 3.63, "Te": 3.63}, "method": "Learned potentials made this structure. NEP89 quenched the two films, and PET-MAD relaxed them, and then, with every mass set to 25 u, melted the middle of the stack at 5000 K, held it at 3200 K for 4.5 ps, cooled it to 1400 K in 9 ps and then to 100 K, and relaxed it. r²SCAN in our DFT code at 500 eV (PAW, Γ point, dipole correction) then relaxed it for up to 12 steps, towards 0.12 eV/Å. Atoms tagged 0 stayed where the potentials put them, and those tagged 2 moved as one body. The undoped stacks' and crystalline oxides' values were calculated beforehand in our DFT code, with the same PAW files. A threshold shift is the vacuum step of a blank, which is the same stack with a layer of HfO₂, less this stack's. The learned potential is poor for open 4f shells, so it melted Y in place of Sm, and only the DFT relaxation tells the two apart. There Sm is trivalent, with its 4f electrons held in the core, so their levels are left out of the gap.", "check_against_measurements": "This method missed its check: for six elements, differences between mean shifts were 0.32 V off, where 0.25 was allowed and predicting no change gives 0.44. That supports a large change's direction, and not its size. The other quantities are unchecked. No measured shift was compared for Sm. No measured shift was compared for Te.", "limits": "There is no silicon channel, gate metal or fixed charge, and the layer was put at the interface by hand. The potentials have no explicit long-range electrostatics. PET-MAD's energies favour large dipoles more than r²SCAN's do, so it probably exaggerates differences between layers. The slab's free faces can set its gap. The melt's height is fixed by an assumed volume for each oxide, which the added thickness mostly repeats.", "note": "This is one small glass. Its step scatters from glass to glass by 0.6 to 1.2 V, depending on the layer, so only the mean of many is a prediction. A state's shares are as our DFT code divides it among the atoms, and another division would give other shares.", "caution": "Some of these results are doubtful; see the notes after them.", "zero_of_the_shifts": "The blank only adds HfO₂ to HfO₂, which should shift nothing, yet its vacuum step lies 0.26 ± 0.05 V from that of the stack with no layer, for an unknown cause. So the zero of these shifts is unsure by about that much, and those from the blank were mostly more negative than the measured ones.", "threshold_shift_of_all_cells_V": {"mean": -0.492, "standard_error": 0.078, "cells": 128, "mean_from_the_stack_with_no_layer": -0.228}, "r2SCAN": {"vacuum_step_hafnia_less_silica_eV": -0.436, "slab_gap_eV": 3.097, "highest_filled_state_shares": {"O": 0.95, "Si": 0.0, "Hf": 0.05, "Sm": 0.0, "Te": 0.0}, "lowest_empty_state_shares": {"O": 0.48, "Si": 0.05, "Hf": 0.02, "Sm": 0.01, "Te": 0.43}, "threshold_shift_V": -0.654, "largest_force_left_eV_per_angstrom": 0.047, "dopants": {"Sm": {"effective_coordination_number": 5.88, "oxygen_bond_angstrom": 2.357, "share_of_its_oxygens_on_Si": 0.33, "share_of_its_oxygens_on_Hf": 0.71}, "Te": {"effective_coordination_number": 3.29, "oxygen_bond_angstrom": 1.933, "share_of_its_oxygens_on_Si": 0.29, "share_of_its_oxygens_on_Hf": 0.57}}, "Si_O_Si_bridges": 42, "oxygens_on_one_Si": 12, "O_O_bonds": 0}, "structure_from_the_learned_potentials": {"cell_angstrom": [10.5, 10.5, 30.0], "elements": "O O O Si O O Si Si O O O O O O Si O O Si Si O O O Si O O Si Si Si Si O O O Si Si O O O O O O O O O Si O Si O O O O O O Si Si Si O Si O Si O Si O O Si O Si Si O O O O O O O Hf Hf O O O Hf O O O Hf O Hf Hf O O O O Hf O Hf O O Hf O Hf O Hf O O Hf O Hf O O O O O O Hf O O O O Hf Hf Hf O O O O O Hf O Hf O O O Hf Hf Hf O O Hf O Hf O O O O O O O O O O O Sm Sm O O O Te O Te O Te O Sm O Sm O Te", "tags": "0101010001001100011110011111000000101000011100110011001110000000111100112121111221111222211111112111122221221222211122112221111212112112212211211111111111111111111111", "positions_angstrom": [[1.491, 1.993, 8.896], [2.332, 3.678, 10.642], [9.067, 2.102, 5.39], [4.917, 9.359, 11.807], [9.126, 8.83, 7.547], [0.708, 5.815, 11.704], [10.117, 4.784, 8.271], [3.852, 3.66, 6.559], [1.049, 8.034, 7.614], [4.704, 8.632, 10.367], [8.272, 7.332, 5.547], [5.706, 0.946, 8.117], [6.77, 2.116, 9.899], [0.566, 10.06, 9.123], [5.2, 6.271, 7.173], [8.322, 10.027, 5.352], [3.523, 3.583, 8.119], [0.67, 0.983, 9.85], [1.736, 2.696, 11.845], [0.272, 3.312, 12.169], [9.518, 9.98, 11.798], [2.605, 4.09, 5.646], [10.39, 8.672, 8.55], [1.503, 1.168, 11.274], [8.746, 7.566, 12.322], [8.669, 0.669, 11.113], [5.949, 7.331, 16.87], [10.173, 4.622, 11.424], [1.323, 4.971, 6.021], [8.034, 4.657, 5.744], [4.728, 7.453, 6.167], [4.507, 6.543, 8.621], [7.152, 0.854, 8.868], [3.943, 8.838, 6.463], [2.43, 7.332, 10.085], [4.949, 4.838, 6.469], [10.018, 4.583, 9.832], [9.481, 3.463, 7.567], [6.614, 1.457, 5.671], [8.233, 0.871, 7.649], [0.058, 4.29, 5.281], [7.712, 10.347, 10.017], [2.748, 2.758, 13.08], [3.77, 7.845, 9.297], [1.112, 4.947, 7.649], [1.286, 8.006, 6.002], [9.677, 1.531, 10.162], [4.082, 1.999, 10.096], [4.82, 10.1, 6.036], [6.773, 6.34, 7.434], [8.05, 1.667, 12.236], [9.894, 7.964, 9.934], [9.26, 3.594, 5.95], [5.319, 1.043, 6.526], [2.864, 2.812, 9.355], [3.438, 5.89, 14.987], [5.486, 1.856, 10.884], [9.29, 6.03, 7.632], [9.034, 8.709, 5.923], [0.013, 8.662, 5.273], [8.076, 6.075, 6.55], [2.578, 8.879, 5.613], [1.52, 6.485, 5.524], [8.101, 0.973, 6.026], [5.88, 8.383, 12.721], [1.866, 6.989, 11.596], [9.867, 8.405, 11.528], [0.907, 8.241, 12.08], [3.565, 8.89, 8.042], [4.25, 2.17, 6.13], [3.108, 6.568, 12.533], [8.618, 4.648, 11.993], [6.86, 5.431, 24.02], [7.231, 2.615, 18.213], [4.148, 5.668, 24.12], [0.014, 9.187, 19.12], [9.585, 3.433, 16.404], [7.244, 6.26, 19.633], [10.11, 5.1, 18.87], [4.264, 1.765, 24.16], [8.172, 0.316, 24.162], [6.024, 7.546, 15.216], [5.235, 3.408, 20.491], [2.468, 10.139, 17.218], [0.941, 10.314, 20.589], [6.929, 7.358, 23.334], [1.365, 3.624, 22.551], [5.226, 7.381, 24.553], [10.445, 3.548, 24.139], [4.501, 5.536, 19.397], [7.671, 3.949, 20.725], [4.157, 5.178, 16.715], [9.476, 7.699, 19.977], [0.651, 4.412, 17.474], [8.237, 1.431, 21.849], [9.697, 2.353, 19.283], [9.522, 9.139, 23.955], [2.105, 6.947, 20.944], [3.222, 7.132, 19.332], [0.486, 5.876, 16.058], [4.336, 10.416, 20.133], [7.988, 8.116, 24.727], [8.275, 6.241, 22.189], [9.138, 5.168, 23.714], [5.655, 2.015, 22.727], [8.023, 1.597, 19.914], [2.678, 2.175, 23.078], [4.858, 5.455, 22.305], [4.633, 8.471, 19.772], [2.293, 5.081, 23.557], [2.942, 0.057, 24.319], [8.447, 9.072, 22.245], [6.35, 3.937, 22.572], [6.289, 0.266, 20.459], [2.665, 1.294, 15.934], [1.77, 3.727, 20.627], [10.221, 6.828, 24.2], [4.137, 8.995, 23.789], [6.29, 4.533, 19.162], [7.247, 7.097, 13.559], [4.595, 3.716, 24.634], [5.456, 0.076, 24.28], [7.983, 3.355, 23.618], [6.795, 8.378, 17.695], [3.445, 9.924, 21.929], [9.058, 5.759, 20.384], [4.298, 7.351, 17.1], [9.349, 1.86, 23.497], [2.498, 5.333, 17.969], [0.17, 0.41, 24.107], [3.122, 1.565, 20.09], [1.026, 1.738, 19.724], [6.792, 0.175, 22.654], [3.434, 3.636, 19.505], [4.176, 0.193, 18.012], [2.841, 7.408, 24.015], [1.651, 0.279, 22.586], [1.969, 8.534, 18.453], [1.257, 6.886, 22.808], [5.762, 8.829, 22.386], [0.349, 1.893, 21.942], [10.462, 5.202, 22.062], [0.799, 8.855, 22.923], [1.797, 2.896, 18.19], [4.668, 3.456, 17.867], [4.672, 0.575, 14.459], [6.152, 5.682, 17.155], [5.47, 0.38, 11.552], [6.395, 5.291, 13.228], [0.844, 0.391, 18.081], [7.236, 8.541, 19.766], [4.06, 4.533, 13.403], [3.538, 9.403, 12.672], [7.152, 2.012, 15.588], [5.693, 3.064, 12.044], [7.433, 3.454, 12.989], [4.601, 3.685, 15.291], [10.323, 7.543, 15.547], [8.701, 10.277, 19.284], [2.839, 0.479, 14.14], [2.561, 9.296, 15.308], [4.978, 1.839, 16.332], [10.018, 8.435, 17.163], [3.952, 7.864, 14.334], [8.585, 6.955, 15.084], [8.534, 1.951, 16.833]]}, "structure_after_r2SCAN": {"cell_angstrom": [10.5, 10.5, 30.0], "elements": "O O O Si O O Si Si O O O O O O Si O O Si Si O O O Si O O Si Si Si Si O O O Si Si O O O O O O O O O Si O Si O O O O O O Si Si Si O Si O Si O Si O O Si O Si Si O O O O O O O Hf Hf O O O Hf O O O Hf O Hf Hf O O O O Hf O Hf O O Hf O Hf O Hf O O Hf O Hf O O O O O O Hf O O O O Hf Hf Hf O O O O O Hf O Hf O O O Hf Hf Hf O O Hf O Hf O O O O O O O O O O O Sm Sm O O O Te O Te O Te O Sm O Sm O Te", "tags": "0101010001001100011110011111000000101000011100110011001110000000111100112121111221111222211111112111122221221222211122112221111212112112212211211111111111111111111111", "positions_angstrom": [[1.491, 1.993, 8.896], [2.362, 3.648, 10.663], [9.067, 2.102, 5.39], [4.896, 9.341, 11.788], [9.126, 8.83, 7.547], [0.71, 5.796, 11.688], [10.117, 4.784, 8.271], [3.852, 3.66, 6.559], [1.049, 8.034, 7.614], [4.723, 8.612, 10.34], [8.272, 7.332, 5.547], [5.706, 0.946, 8.117], [6.782, 2.115, 9.884], [0.561, 10.063, 9.093], [5.2, 6.271, 7.173], [8.322, 10.027, 5.352], [3.523, 3.583, 8.119], [0.653, 0.978, 9.828], [1.733, 2.638, 11.834], [0.29, 3.289, 12.165], [9.526, 9.97, 11.778], [2.605, 4.09, 5.646], [10.39, 8.672, 8.55], [1.486, 1.128, 11.245], [8.733, 7.544, 12.258], [8.669, 0.661, 11.106], [5.95, 7.222, 16.787], [10.179, 4.597, 11.423], [1.323, 4.971, 6.021], [8.034, 4.657, 5.744], [4.728, 7.453, 6.167], [4.507, 6.543, 8.621], [7.152, 0.854, 8.868], [3.943, 8.838, 6.463], [2.408, 7.338, 10.052], [4.949, 4.838, 6.469], [10.03, 4.565, 9.827], [9.481, 3.463, 7.567], [6.614, 1.457, 5.671], [8.233, 0.871, 7.649], [0.058, 4.29, 5.281], [7.713, 10.339, 10.004], [2.75, 2.634, 13.06], [3.766, 7.844, 9.294], [1.112, 4.947, 7.649], [1.286, 8.006, 6.002], [9.665, 1.527, 10.14], [4.097, 1.982, 10.073], [4.82, 10.1, 6.036], [6.773, 6.34, 7.434], [8.059, 1.654, 12.226], [9.901, 7.952, 9.915], [9.26, 3.594, 5.95], [5.319, 1.043, 6.526], [2.875, 2.795, 9.356], [3.292, 5.778, 14.935], [5.498, 1.83, 10.87], [9.29, 6.03, 7.632], [9.034, 8.709, 5.923], [0.013, 8.662, 5.273], [8.076, 6.075, 6.55], [2.578, 8.879, 5.613], [1.52, 6.485, 5.524], [8.101, 0.973, 6.026], [5.876, 8.38, 12.688], [1.852, 6.984, 11.565], [9.86, 8.394, 11.505], [0.892, 8.224, 12.061], [3.565, 8.89, 8.042], [4.25, 2.17, 6.13], [3.104, 6.57, 12.473], [8.632, 4.602, 11.99], [6.772, 5.36, 23.916], [7.146, 2.468, 18.009], [4.06, 5.597, 24.016], [-0.077, 9.143, 19.036], [9.598, 3.323, 16.315], [7.205, 6.15, 19.532], [10.045, 5.0, 18.764], [4.177, 1.694, 24.056], [8.084, 0.245, 24.058], [6.027, 7.424, 15.137], [5.166, 3.321, 20.381], [2.383, 10.188, 17.165], [0.85, 10.262, 20.486], [6.842, 7.287, 23.23], [1.278, 3.553, 22.447], [5.138, 7.31, 24.449], [10.358, 3.477, 24.036], [4.434, 5.476, 19.3], [7.602, 3.831, 20.593], [4.118, 5.098, 16.616], [9.468, 7.6, 19.894], [0.605, 4.382, 17.361], [8.162, 1.348, 21.741], [9.574, 2.276, 19.169], [9.434, 9.067, 23.851], [2.025, 6.88, 20.825], [3.127, 7.07, 19.213], [0.408, 5.867, 15.969], [4.237, 10.348, 20.039], [7.9, 8.045, 24.623], [8.187, 6.17, 22.085], [9.05, 5.097, 23.61], [5.567, 1.944, 22.623], [7.89, 1.552, 19.822], [2.591, 2.103, 22.974], [4.77, 5.384, 22.201], [4.537, 8.406, 19.662], [2.206, 5.009, 23.453], [2.855, -0.014, 24.215], [8.359, 9.0, 22.141], [6.262, 3.865, 22.468], [6.174, 0.23, 20.373], [2.616, 1.319, 15.85], [1.689, 3.671, 20.526], [10.133, 6.757, 24.096], [4.05, 8.924, 23.686], [6.216, 4.467, 19.055], [7.228, 7.071, 13.483], [4.507, 3.644, 24.53], [5.368, 0.004, 24.176], [7.895, 3.284, 23.514], [6.784, 8.28, 17.594], [3.353, 9.848, 21.826], [9.018, 5.677, 20.289], [4.291, 7.261, 16.958], [9.261, 1.789, 23.393], [2.44, 5.307, 17.858], [0.082, 0.339, 24.003], [3.011, 1.487, 19.984], [0.915, 1.708, 19.64], [6.704, 0.104, 22.55], [3.359, 3.567, 19.419], [4.129, 0.144, 17.937], [2.753, 7.337, 23.912], [1.564, 0.207, 22.482], [1.925, 8.539, 18.352], [1.17, 6.814, 22.704], [5.675, 8.758, 22.283], [0.261, 1.833, 21.833], [10.38, 5.128, 21.952], [0.712, 8.783, 22.819], [1.716, 2.857, 18.102], [4.579, 3.397, 17.779], [4.585, 0.398, 14.443], [6.13, 5.581, 17.079], [5.472, 0.355, 11.522], [6.421, 5.248, 13.14], [0.728, 0.373, 17.992], [7.142, 8.457, 19.76], [4.047, 4.507, 13.267], [3.493, 9.377, 12.589], [7.312, 1.825, 15.418], [5.728, 3.023, 12.021], [7.437, 3.434, 12.994], [4.724, 3.665, 15.194], [10.288, 7.534, 15.461], [8.618, 10.219, 19.199], [2.758, 0.446, 14.117], [2.404, 9.295, 15.294], [5.119, 1.756, 16.281], [9.955, 8.38, 17.076], [3.891, 7.847, 14.367], [8.569, 6.944, 14.984], [8.603, 1.819, 16.756]]}, "notes_on_the_results": {"known_limit": "Where our DFT code holds a lanthanide's 4f shell in the core, it uses pslibrary's PAW files with an added f projector. That projector was set by agreement with VASP, so a repeat in VASP isn't wholly independent. "}, "run_times": ["melt and quench of 2 cells with the learned potential PET-MAD, 64 runs (166 atoms): 2,149 to 7,914 s each on 4 vCPUs (AMD EPYC, Intel Xeon).", "r²SCAN relaxation in our DFT code, 128 runs (166 atoms): 129 to 959 s each on 16 vCPUs (AMD EPYC, Intel Xeon).", "HSE06 single point in our DFT code, 4 runs (166 atoms): 522 to 1,186 s each on 16 vCPUs (AMD EPYC, Intel Xeon)."]}